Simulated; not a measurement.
{"formula": "Ba3Nb2O8", "space_group": "R-3m", "property": "surface energy and band edges", "of": {"face": "(1 0 -1 1)", "termination": "half a plane of Ba, with Ba at 1.02 Å and O at 1.19 Å beneath it as cut"}, "method": {"name": "r²SCAN on a slab, with HSE06 for the band edges that are marked so", "program": "dft", "known_error": "In our tests on ten faces, ionisation energies were on average 0.4 eV off in HSE06 and 0.8 in r²SCAN, and up to 1.1 and 1.7 too low (MgO), and seven faces' affinities 0.3 and 0.4 eV off on average, and up to 0.9 and 1.2; the surface energy is untested."}, "notes": ["The band edges are the crystal's own, and leave out the face's states in the gap.", "The cut leaves half of one plane on each side, and a face that ends in a whole plane can have very different values.", "The slab is bare and stoichiometric. A learned potential (PET-OMat) chose its cut and starting positions, from which r²SCAN relaxed it, with its middle held. A reconstruction may have been missed.", "The remaining notes are on the crystal's structure and ground state.", "In a wide-gap oxide of Ti, V, Nb, Ta, Mo or W, the gap in r²SCAN is typically 0 to 15% below the measured edge of absorption, by our tests."], "values": {"surface_energy_J_per_m2": 0.6, "ionisation_energy_eV": 5.05, "electron_affinity_eV": -0.22, "ionisation_energy_hse06_eV": 5.79, "electron_affinity_hse06_eV": -0.35, "filled_surface_states_above_valence_top_eV": 0.26, "tensile_surface_stress_averaged_over_directions_N_per_m": 0.1, "outer_atoms_move_out_from_slab_middle_A": {"Ba": -0.58}}, "structure": {"cell": {"a": 6.062, "c": 21.362}, "sites": [["Ba", "3a", 0, 0, 0], ["Ba", "6c", 0, 0, 0.1993], ["Nb", "6c", 0, 0, 0.4056], ["O", "6c", 0, 0, 0.3196], ["O", "18h", 0.1663, 0.8337, 0.5655]], "relaxed_in": "r²SCAN", "starting_structure": "a measured one from the Crystallography Open Database", "slab": {"atoms": 104, "thickness_A": 20.4, "surface_cell": {"a": 7.93, "b": 11.68, "gamma": 106.4}}}, "ground_state": {"method": "r²SCAN", "program": "dft", "energy_above_hull_meV_per_atom": 24, "magnetic_order": "none"}, "notes_on_the_results": {"notes": ["The slab's lowest empty level lies 0.7 eV below the crystal's conduction band. It isn't counted as a state of the face, since it is bound by under 0.7 eV, if at all, and so probably spreads into the vacuum.", "The cut breaks 20.2 Ba–O (2.73 to 3.11 Å) bonds per nm², besides 6.7 Ba–O (3.51 Å) contacts, for the two new faces together."]}, "run_times": {"this_property": ["The learned potential PET-OMat, first guess at the structure, which DFT may not use (13 atoms): 13 s on 4 vCPUs (Intel Xeon).", "The learned potential PET-OMat, screening and relaxations of candidate slabs, 3 runs (at most 128 atoms): from 4.0 min (1 face) to 16 min (14 faces) on 16 vCPUs (AMD EPYC), summing to 24 min.", "r²SCAN relaxation in a fixed cell, 6 runs (cell with vacuum): from 22 s (26 atoms, 9 k-points, 4 steps) to 25 min (104 atoms, 6 k-points, 9 steps) on 16 vCPUs, summing to 50 min.", "r²SCAN single point, 6 runs (cell with vacuum): from 29 s (52 atoms, 4 k-points) to 3.0 min (104 atoms, 6 k-points) on 16 vCPUs, summing to 7.9 min.", "r²SCAN single point, 6 runs: from 6 s (13 atoms, 4×4×4 k-mesh) to 31 s (39 atoms, 16 k-points, cell with vacuum) on 4 vCPUs (AMD EPYC), summing to 90 s.", "r²SCAN single point with band energies, 3 runs (cell with vacuum): from 20 s (39 atoms, 16 k-points, bands at 7 k-points) to 6.3 min (104 atoms, 6 k-points, bands at 17 k-points) on 16 vCPUs (AMD EPYC), summing to 9.8 min.", "r²SCAN single point with band energies, 2 runs (13 atoms, bands at 1 k-point): 7 s (25 k-points) and 7 s (36 k-points) on 4 vCPUs (AMD EPYC).", "HSE06 single point with band energies (13 atoms, 25 k-points, bands at 5 k-points): 66 s on 16 vCPUs (Intel Xeon).", "HSE06 single point, 2 runs (4 k-points, cell with vacuum): 62 s (26 atoms) and 18 min (52 atoms) on 16 vCPUs (AMD EPYC).", "HSE06 single point (78 atoms, 4 k-points, cell with vacuum): 98 min on 32 vCPUs (AMD EPYC).", "Together these used 82 vCPU-hours.", "These runs were for 3 cuts of its faces together."]}}